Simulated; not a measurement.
{"formula": "La3Ga4Al2", "space_group": "C2/m", "property": "surface energy and work function", "of": {"face": "(1 0 0)", "termination": "half a plane of La, with Ga at 0.67 Å beneath it as cut"}, "method": {"name": "r²SCAN on a slab", "program": "dft", "known_error": "In our r²SCAN tests, work functions were 0.2 eV too low on average and up to 0.7 (37 faces of 16 crystals), and five elements' mean surface energies within 21% of measurement; compounds' are untested."}, "notes": ["The surface stress is rough: in our test on one face of a metal, it went from 0.8 to 1.9 N/m with the mesh and the thickness.", "The cut leaves half of one plane on each side, and a face that ends in a whole plane can have very different values.", "The cut breaks 21.1 La–Ga (3.34 to 3.40 Å), 10.5 La–Al (3.35 to 3.37 Å) and 2.6 Ga–Ga (2.50 Å) bonds per nm², for the two new faces together.", "The slab is bare and stoichiometric. A learned potential (PET-OMat) chose its cut and starting positions, from which r²SCAN relaxed it, with its middle held. A reconstruction may have been missed, and no other thickness was tried."], "structure": {"cell": {"a": 11.728, "b": 4.335, "c": 8.761, "beta": 98.96}, "sites": [["La", "2a", 0, 0, 0], ["La", "4i", 0.3347, 0, 0.332], ["Ga", "4i", 0.0581, 0, 0.3922], ["Ga", "4i", 0.2809, 0, 0.9481], ["Al", "4i", 0.389, 0, 0.7222]], "relaxed_in": "r²SCAN", "starting_structure": "a calculated one from the Alexandria database", "slab": {"atoms": 54, "thickness_A": 17.4, "surface_cell": {"a": 4.33, "b": 17.52, "gamma": 90.0}}}, "values": {"surface_energy_J_per_m2": 1.22, "work_function_eV": 3.21, "tensile_surface_stress_averaged_over_directions_N_per_m": 0.1, "outer_atoms_move_out_from_slab_middle_A": {"La": -0.31}}, "ground_state": {"method": "r²SCAN", "program": "dft", "energy_above_hull_meV_per_atom": 2, "magnetic_order": "none"}, "notes_on_the_results": {"notes": ["Another cut of this face gives 1.23 J/m², as the mean of its two sides."]}, "run_times": {"this_property": ["The learned potential PET-OMat, first guess at the structure, which DFT may not use (9 atoms): 7 s on 4 vCPUs (Intel Xeon).", "The learned potential PET-OMat, screening and relaxations of candidate slabs, 3 runs (at most 112 atoms): from 47 s (1 face) to 5.3 min (15 faces) on 16 vCPUs (AMD EPYC), summing to 6.9 min.", "r²SCAN relaxation in a fixed cell, 4 runs (cell with vacuum): from 18 s (18 atoms, 81 k-points, 5 steps) to 2.6 min (54 atoms, 27 k-points, 6 steps) on 16 vCPUs, summing to 5.8 min.", "r²SCAN single point, 8 runs: from 24 s (9 atoms, 1,352 k-points) to 2.6 min (54 atoms, 52 k-points, cell with vacuum) on 16 vCPUs, summing to 8.4 min.", "Together these used 5.6 vCPU-hours.", "These runs were for 4 cuts of its faces together."]}}